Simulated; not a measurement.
{"formula": "AgUBr6", "space_group": "C2", "property": "magnetic ordering temperature, exchange couplings and magnons", "method": {"name": "r²SCAN+rVV10 fit to collinear orders' energies, with a classical Monte Carlo", "program": "The DFT code and UppASD 6.0.2", "known_error": "Our tests had too few crystals with such spins to give its error."}, "notes": ["These values belong to the calculated collinear order, which may well not be the real one, and another order would have others.", "The couplings are from the energies of collinear orders, with the relaxed crystal held. 16 runs were made, in cells of up to 32 atoms. The k-meshes have 10 to 24 points.", "The Curie–Weiss temperature is much rougher than an ordering temperature, and can have the wrong sign where couplings compete.", "With the same couplings, quantum spins S would have mean-field and Curie–Weiss temperatures (S + 1)/S times as large as these classical ones.", "The remaining notes are on the crystal's structure and ground state.", "A partly filled 5f shell has several states in r²SCAN, and a calculation can end in one that is up to 0.1 eV per atom above the lowest, with another gap and another ranking of the magnetic orders.", "The ground state's moments on uranium are the spins alone, without the orbital moments that spin–orbit coupling brings. The real moments on uranium, and their order, may be quite different, or they may vanish.", "r²SCAN puts the filled 5f levels of uranium too high and the empty ones too low, so the real gap may be much wider than r²SCAN's, as it was by 1.5 to 2 eV in our tests of three dioxides.", "With spin–orbit coupling a gap in r²SCAN+rVV10 is usually too narrow, so it needn't be nearer the real one than the gap without.", "r²SCAN+rVV10 can choose the wrong magnetic order, or give one to a crystal that really has none."], "caution": "Some of these results are doubtful; see the notes after them.", "structure": {"cell": {"a": 6.801, "b": 11.667, "c": 6.686, "beta": 108.61}, "sites": [["Ag", "2a", 0, 0, 0], ["U", "2b", 0, 0.1505, 0.5], ["Br", "4c", 0.234, 0.3106, 0.753], ["Br", "4c", 0.2426, 0.9849, 0.7433], ["Br", "4c", 0.2377, 0.6562, 0.7292]], "relaxed_in": "r²SCAN+rVV10", "starting_structure": "a calculated one, made by putting other elements into a structure from the Materials Project or the Crystallography Open Database and relaxing it with the learned potential PET-OMat"}, "values": {"neel_temperature_K": null}, "ground_state": {"method": "r²SCAN+rVV10", "program": "dft", "energy_above_hull_meV_per_atom": 0, "magnetic_order": "antiferromagnetic", "kind_of_order_is_decided_in_this_method": false}, "notes_on_the_results": {"notes": ["Because of the f moments of U, none of the figures below is given as a value.", "They are fitted to E = −Σ J e·e over pairs of unit vectors, so a positive J favours parallel spins. There are 5 couplings, out to 8.7 Å, which take in those of longer bonds. Of the couplings, 1 is too small to tell from none, and taken as none. The fit misses the energies by 0.02 meV per spin, where those energies span 0.49 meV per spin. The spins are U 1.0 μB, by the orders' net moments. Spin–orbit coupling is left out, and the functional describes the f moments of U badly, so what follows may be far from the truth.", "The chief couplings in meV, each with the first atom's number of such neighbours and how their spins lie: U–U −0.03 (2 at 6.69 Å, opposed), −0.03 (4 at 6.75 Å, opposed), −0.04 (2 at 6.80 Å, parallel), −0.15 (2 at 7.87 Å, opposed).", "All of one atom's couplings add up to: U +0.40 meV. In such a sum each counts as positive where it favours this order. In the model, parallel spins lie 0.48 meV per spin above this order, with the structure held.", "In the model this order is stable against every small turn, so no spiral, canting or other order lies lower.", "In a classical Monte Carlo (UppASD) it orders at 0.86 K, against 1.5 K in mean field. In one direction the order has next to no stiffness, so the Monte Carlo's figure depends much on the shape of the sample that was simulated, and isn't given as a value. The Curie–Weiss temperature is −2.1 K for these classical spins.", "Magnons, by UppASD's linear spin-wave theory without anisotropy: their band is 0.95 meV wide, and long waves travel at 0.90 km/s in the fastest direction and 0.10 in the slowest.", "The remaining notes are on the crystal's structure and ground state.", "The crystal's relaxation moved far from the starting structure.", "The crystal's strongest bonds, judged by their lengths, formed chains before its relaxation, and now form a three-dimensional network.", "The magnetic order is undecided, since the lowest states are too close to rank with confidence.", "The gap depends on the order: in r²SCAN+rVV10 and on the same k-points, another state, with a net moment of 1.0 μB per formula unit, has a gap that is 0.07 eV narrower."]}, "run_times": {"this_property": ["r²SCAN+rVV10 single point, 14 runs (spin-polarised): from 11 s (16 atoms, 24 k-points) to 47 s (32 atoms, 12 k-points) on 16 vCPUs (Intel Xeon), summing to 5.1 min.", "r²SCAN+rVV10 single point, 2 runs (16 atoms, 18 k-points, spin-polarised): 36 to 76 s each on 4 vCPUs (Intel Xeon).", "UppASD, classical Heisenberg Monte Carlo temperature scan with the model's ground state and spin waves (2 spins and 10 couplings per cell, supercells of some thousands of spins): 14 s on 16 vCPUs (Intel Xeon).", "Together these used 92 vCPU-minutes."]}}